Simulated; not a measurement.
{"formula": "HfSnS4", "space_group": "C2/m", "property": "Bader charges", "method": {"name": "r²SCAN+rVV10, with Bader's analysis of the density", "program": "our DFT code", "known_error": "In our tests on over 100 crystals, our DFT code's and VASP's mean charges of an element differed by 0.01 e in the median, and by about 0.3 e at most, in perchlorates, where our DFT code's match a calculation with all the electrons."}, "notes": ["Sites are numbered by element in the order of the structure's list, and are given only where an element's atoms differ by 0.05 e or more.", "A Bader charge is not an oxidation state: in a salt it's usually smaller, and in an alloy it also counts how the atoms share the space.", "Our own script averages the atoms' charges, and gives any maximum of the density on a bond between two like atoms of a non-metal or metalloid to those atoms.", "The values leave out spin–orbit coupling."], "caution": "The crystal's structure or ground state is in some doubt; see the notes after the results.", "structure": {"cell": {"a": 13.392, "b": 3.637, "c": 6.375, "beta": 117.42}, "sites": [["Hf", "2a", 0, 0, 0], ["Sn", "2d", 0, 0.5, 0.5], ["S", "4i", 0.1224, 0, 0.4545], ["S", "4i", 0.3781, 0, 0.0427]], "relaxed_in": "r²SCAN+rVV10", "starting_structure": "a calculated one from the Alexandria database"}, "values": {"mean_charges_e": {"Hf": 2.27, "Sn": 1.7, "S": -0.99}, "charges_of_unlike_sites_e": {"S1": -0.93, "S2": -1.06}, "mean_basin_volumes_Å3": {"Hf": 12.1, "Sn": 14.3, "S": 27.8}}, "ground_state": {"method": "r²SCAN+rVV10", "program": "our DFT code", "energy_above_hull_meV_per_atom": 61, "magnetic_order": "none"}, "notes_on_the_results": {"notes": ["The remaining notes are on the crystal's structure and ground state.", "In r²SCAN+rVV10, a gap as narrow as this crystal's is often half the real one, or less."]}, "run_times": {"this_property": ["Our DFT code, r²SCAN+rVV10 single point with Bader charges (6 atoms, 288 k-points): 20 s on 4 vCPUs (AMD EPYC)."]}}